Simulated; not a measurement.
{"formula": "Y3Si4", "space_group": "Cmcm", "property": "shifts of the vibrations at Γ with pressure", "method": {"name": "harmonic modes at Γ, from force constants by perturbation theory in r²SCAN, in cells with 2% less and more volume, with the shape and atoms relaxed", "program": "The DFT code, with our own scripts for the modes and their slopes", "known_error": "In our only test on a metal, Sb, the slope was nearly twice the measured one, while in 14 insulators without moments, half of 62 measured slopes, all under 10 cm⁻¹ per GPa, were met within 0.4."}, "notes": ["A Grüneisen parameter is −d ln ν/d ln V, and a slope is that times the frequency over the bulk modulus, both at zero pressure and 0 K.", "In our tests, two codes' Grüneisen parameters differed by up to 0.15 for lines above 170 cm⁻¹, and mostly by up to 0.4 for those from 90 to 150, and none under 90 was compared. For a line near 90 cm⁻¹ that pressure softens fast, they were −5.9 and −4.4.", "In our tests on 20 non-magnetic metals in r²SCAN, 1.5 times the k-points along each axis changed the highest line's Grüneisen parameter by 3% or less in 18, and by 10 and 14% in the other two.", "The k-points can move a metal's low modes far: in our tests a denser mesh raised one by half in one metal, and made a large imaginary one real in another.", "Wavevectors q are in the reciprocal axes of the conventional cell."], "caution": "Some of these results are doubtful; see the notes after them.", "values": {"highest_mode_slope_cm-1_per_GPa": 6.5, "highest_mode_gruneisen_parameter": 1.4, "least_gruneisen_parameter_of_modes_from_50_cm-1": -0.1, "modes": [{"frequency_cm-1": 65, "symmetry": "Ag", "allowed_in": "Raman", "gruneisen_parameter": -0.1, "slope_cm-1_per_GPa": -0.1, "kinetic_energy_and_motion": "Y 80%, Si 20%"}, {"frequency_cm-1": 84, "symmetry": "B1u", "allowed_in": "infrared", "gruneisen_parameter": 4.6, "slope_cm-1_per_GPa": 4.9, "kinetic_energy_and_motion": "Si 52%, Y 48%"}, {"frequency_cm-1": 85, "symmetry": "B1g", "allowed_in": "Raman", "gruneisen_parameter": 1.5, "slope_cm-1_per_GPa": 1.6, "kinetic_energy_and_motion": "Y 77%, Si 23%"}, {"frequency_cm-1": 100, "symmetry": "Au", "allowed_in": "neither Raman nor infrared", "gruneisen_parameter": 2.0, "slope_cm-1_per_GPa": 2.5, "kinetic_energy_and_motion": "Y 69%, Si 31%"}, {"frequency_cm-1": 102, "symmetry": "B2u", "allowed_in": "infrared", "gruneisen_parameter": 10.1, "slope_cm-1_per_GPa": 13.1, "kinetic_energy_and_motion": "Si 93%; stretches Si–Si"}, {"frequency_cm-1": 114, "symmetry": "B1u", "allowed_in": "infrared", "gruneisen_parameter": 5.4, "slope_cm-1_per_GPa": 7.9, "kinetic_energy_and_motion": "Si 54%, Y 46%; stretches Si–Si"}, {"frequency_cm-1": 116, "symmetry": "B3g", "allowed_in": "Raman", "gruneisen_parameter": 1.1, "slope_cm-1_per_GPa": 1.6, "kinetic_energy_and_motion": "Y 88%"}, {"frequency_cm-1": 125, "symmetry": "B3g", "allowed_in": "Raman", "gruneisen_parameter": 1.2, "slope_cm-1_per_GPa": 1.9, "kinetic_energy_and_motion": "Y 89%"}, {"frequency_cm-1": 137, "symmetry": "B2u", "allowed_in": "infrared", "gruneisen_parameter": 1.9, "slope_cm-1_per_GPa": 3.2, "kinetic_energy_and_motion": "Y 92%"}, {"frequency_cm-1": 144, "symmetry": "B2g", "allowed_in": "Raman", "gruneisen_parameter": 1.7, "slope_cm-1_per_GPa": 3.1, "kinetic_energy_and_motion": "Y 94%"}, {"frequency_cm-1": 152, "symmetry": "B3u", "allowed_in": "infrared", "gruneisen_parameter": 2.3, "slope_cm-1_per_GPa": 4.5, "kinetic_energy_and_motion": "Y 85%, Si 15%"}, {"frequency_cm-1": 159, "symmetry": "Ag", "allowed_in": "Raman", "gruneisen_parameter": 1.6, "slope_cm-1_per_GPa": 3.3, "kinetic_energy_and_motion": "Y 95%"}, {"frequency_cm-1": 161, "symmetry": "B1g", "allowed_in": "Raman", "gruneisen_parameter": 1.5, "slope_cm-1_per_GPa": 3.2, "kinetic_energy_and_motion": "Y 94%"}, {"frequency_cm-1": 162, "symmetry": "B3g", "allowed_in": "Raman", "gruneisen_parameter": 1.3, "slope_cm-1_per_GPa": 2.6, "kinetic_energy_and_motion": "Y 95%"}, {"frequency_cm-1": 164, "symmetry": "B1u", "allowed_in": "infrared", "gruneisen_parameter": 1.7, "slope_cm-1_per_GPa": 3.5, "kinetic_energy_and_motion": "Y 83%, Si 17%"}, {"frequency_cm-1": 164, "symmetry": "Ag", "allowed_in": "Raman", "gruneisen_parameter": 1.0, "slope_cm-1_per_GPa": 2.2, "kinetic_energy_and_motion": "Y 91%"}, {"frequency_cm-1": 165, "symmetry": "B2u", "allowed_in": "infrared", "gruneisen_parameter": 1.3, "slope_cm-1_per_GPa": 2.8, "kinetic_energy_and_motion": "Y 87%"}, {"frequency_cm-1": 190, "symmetry": "B3u", "allowed_in": "infrared", "gruneisen_parameter": 1.51, "slope_cm-1_per_GPa": 3.7, "kinetic_energy_and_motion": "Si 88%"}, {"frequency_cm-1": 202, "symmetry": "Au", "allowed_in": "neither Raman nor infrared", "gruneisen_parameter": 1.65, "slope_cm-1_per_GPa": 4.2, "kinetic_energy_and_motion": "Si 72%, Y 28%"}, {"frequency_cm-1": 223, "symmetry": "B1u", "allowed_in": "infrared", "gruneisen_parameter": 2.14, "slope_cm-1_per_GPa": 6.1, "kinetic_energy_and_motion": "Si 76%, Y 24%"}, {"frequency_cm-1": 230, "symmetry": "B3g", "allowed_in": "Raman", "gruneisen_parameter": 1.57, "slope_cm-1_per_GPa": 4.6, "kinetic_energy_and_motion": "Si 90%"}, {"frequency_cm-1": 240, "symmetry": "B2u", "allowed_in": "infrared", "gruneisen_parameter": 1.69, "slope_cm-1_per_GPa": 5.2, "kinetic_energy_and_motion": "Si 80%, Y 20%"}, {"frequency_cm-1": 244, "symmetry": "B1g", "allowed_in": "Raman", "gruneisen_parameter": 1.77, "slope_cm-1_per_GPa": 5.5, "kinetic_energy_and_motion": "Si 95%"}, {"frequency_cm-1": 249, "symmetry": "B2g", "allowed_in": "Raman", "gruneisen_parameter": 1.75, "slope_cm-1_per_GPa": 5.5, "kinetic_energy_and_motion": "Si 94%; stretches Si–Si"}, {"frequency_cm-1": 252, "symmetry": "B3u", "allowed_in": "infrared", "gruneisen_parameter": 1.77, "slope_cm-1_per_GPa": 5.7, "kinetic_energy_and_motion": "Si 89%"}, {"frequency_cm-1": 252, "symmetry": "B2u", "allowed_in": "infrared", "gruneisen_parameter": 0.18, "slope_cm-1_per_GPa": 0.6, "kinetic_energy_and_motion": "Si 92%"}, {"frequency_cm-1": 256, "symmetry": "B1u", "allowed_in": "infrared", "gruneisen_parameter": 0.21, "slope_cm-1_per_GPa": 0.7, "kinetic_energy_and_motion": "Si 91%"}, {"frequency_cm-1": 258, "symmetry": "Ag", "allowed_in": "Raman", "gruneisen_parameter": 1.39, "slope_cm-1_per_GPa": 4.6, "kinetic_energy_and_motion": "Si 78%, Y 22%"}, {"frequency_cm-1": 261, "symmetry": "Au", "allowed_in": "neither Raman nor infrared", "gruneisen_parameter": 2.31, "slope_cm-1_per_GPa": 7.7, "kinetic_energy_and_motion": "Si 97%; stretches Si–Si"}, {"frequency_cm-1": 265, "symmetry": "B1g", "allowed_in": "Raman", "gruneisen_parameter": 1.65, "slope_cm-1_per_GPa": 5.5, "kinetic_energy_and_motion": "Si 77%, Y 23%"}, {"frequency_cm-1": 266, "symmetry": "B3u", "allowed_in": "infrared", "gruneisen_parameter": 2.01, "slope_cm-1_per_GPa": 6.8, "kinetic_energy_and_motion": "Si 79%, Y 21%; stretches Si–Si"}, {"frequency_cm-1": 302, "symmetry": "B3g", "allowed_in": "Raman", "gruneisen_parameter": 1.29, "slope_cm-1_per_GPa": 5.0, "kinetic_energy_and_motion": "Si 87%"}, {"frequency_cm-1": 308, "symmetry": "B1u", "allowed_in": "infrared", "gruneisen_parameter": 1.15, "slope_cm-1_per_GPa": 4.5, "kinetic_energy_and_motion": "Si 82%, Y 18%"}, {"frequency_cm-1": 312, "symmetry": "B2u", "allowed_in": "infrared", "gruneisen_parameter": 1.02, "slope_cm-1_per_GPa": 4.0, "kinetic_energy_and_motion": "Si 91%"}, {"frequency_cm-1": 314, "symmetry": "Ag", "allowed_in": "Raman", "gruneisen_parameter": 0.96, "slope_cm-1_per_GPa": 3.8, "kinetic_energy_and_motion": "Si 93%"}, {"frequency_cm-1": 322, "symmetry": "B2u", "allowed_in": "infrared", "gruneisen_parameter": 1.48, "slope_cm-1_per_GPa": 6.0, "kinetic_energy_and_motion": "Si 93%; stretches Si–Si"}, {"frequency_cm-1": 343, "symmetry": "B1u", "allowed_in": "infrared", "gruneisen_parameter": 1.62, "slope_cm-1_per_GPa": 7.1, "kinetic_energy_and_motion": "Si 99%; stretches Si–Si"}, {"frequency_cm-1": 346, "symmetry": "Ag", "allowed_in": "Raman", "gruneisen_parameter": 1.35, "slope_cm-1_per_GPa": 6.0, "kinetic_energy_and_motion": "Si 95%; stretches Si–Si"}, {"frequency_cm-1": 365, "symmetry": "B3g", "allowed_in": "Raman", "gruneisen_parameter": 1.4, "slope_cm-1_per_GPa": 6.5, "kinetic_energy_and_motion": "Si 96%; stretches Si–Si"}], "bulk_modulus_GPa": 79, "percent_change_of_axes_for_1_percent_of_volume": {"a": 0.33, "b": 0.27, "c": 0.4}}, "structure": {"cell": {"a": 3.995, "b": 10.528, "c": 13.698}, "sites": [["Y", "4c", 0, 0.024, 0.25], ["Y", "8f", 0, 0.3184, 0.0983], ["Si", "4a", 0, 0, 0], ["Si", "4c", 0, 0.7443, 0.25], ["Si", "8f", 0, 0.3938, 0.6068]], "relaxed_in": "r²SCAN", "starting_structure": "a calculated one, made by putting other elements into a structure from the Materials Project or the Crystallography Open Database and relaxing it with the learned potential PET-OMat"}, "ground_state": {"method": "r²SCAN", "program": "dft", "energy_above_hull_meV_per_atom": 43, "magnetic_order": "none"}, "notes_on_the_results": {"notes": ["If it's really a metal, free electrons largely hide the infrared lines.", "Its harmonic spectrum, by frozen waves, has a mode of 76i cm⁻¹ at q = (1/2, 0, 0), so the crystal may distort at 0 K, and all of this is for the undistorted structure."]}, "run_times": {"this_property": ["r²SCAN relaxation in a fixed cell, 6 runs (14 atoms, 300 k-points): from 31 s (3 steps) to 3.3 min (4 steps) on 4 vCPUs, summing to 8.0 min.", "r²SCAN DFPT Γ-point phonons with their ground state, 2 runs (14 atoms, 300 k-points): 1.8 to 1.9 min each on one H100 GPU.", "r²SCAN DFPT Γ-point phonons with their ground state (14 atoms, 300 k-points): 20 min on 16 vCPUs (Intel Xeon Platinum 8488C).", "Together these used 5.8 vCPU-hours and 3.7 min of an H100."]}}